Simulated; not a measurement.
{"step": "CO* → C* + O*", "face": "Mo₅Si₃(110)", "about": "Part of a network of reactions for the thermal atomic layer deposition of Mo5Si3 on itself. The slab was cut from the crystal at rev-vdW-DF2's lattice (a = 9.661, c = 4.905 Å), and is 6.8 Å thick, with its lowest 39% of atoms held and Si outermost. In rev-vdW-DF2 it had the lowest surface energy of 18 endings of 3 low-index faces that aren't polar, each in its smallest cell, at chemical potentials midway between those of the film's equilibria with its two neighbouring solids. In rev-vdW-DF2's tests of this slab with Cl, CO and an adatom, a finer k-mesh than the energies' moved an energy of adsorption by up to 0.01 eV (0.7%), a wider cell (where the site was the same) by 0.010 eV (0.5%), and more held layers by 0.11 eV (5.8%), where the percentages are of those energies' mean size.", "method": "Plane-wave PAW DFT in our DFT code. rev-vdW-DF2 made the structures and vibrations, from starts that learned potentials proposed, and r²SCAN+rVV10, optB88-vdW and RPBE are single points on those structures. optB88-vdW is close kin to rev-vdW-DF2, so their agreement shows little, and RPBE has no dispersion, so it binds large fragments too weakly. A star marks what is adsorbed. Each fragment is alone in its cell on a clean face, where a film that grows is crowded and rough. Energies are electronic, with no zero-point energy unless they say so. The slab is Mo30Si24, with its lowest 21 atoms held, in a cell of 1.01 nm² by 22.5 Å, with a dipole correction. Its k-mesh is 2×2 shifted for structures and 3×3 for energies, which are extrapolated from a Gaussian smearing of 0.2 eV. Each energy had a search for lower electronic states. rev-vdW-DF2's also tested for a magnet, and the other methods have spin only where it found one. Wavenumbers are with the slab held still, so by the reduced mass the stretch of a bond to one of its atoms is too low, by up to about half where that atom is much the lighter. Reactants and products are each at their lowest found, and apart, from runs that aren't among those timed here. Free molecules and solids were relaxed in rev-vdW-DF2 too, in cells and meshes of their own, and each method has one cutoff for them and the slab. Atoms count as bonded within 1.22 times the sum of their covalent radii plus 0.1 Å, and hollows of different stacking aren't told apart.", "search": "The learned potential PET-MAD began 18 scans and 40 guesses with the bonds half made, and refined the lowest, which it also tried at 24 other places. Another learned potential climbed from 32 copies of the lowest tops. DFT tried 3 of the lowest paths, and a lower one may exist. Moves between sites and conformers are taken to be faster than the step. One calculator jumped between all these structures, which is the likely cause of any warning on its trajectory's energy.", "known_errors": ["Against 15 barriers of small molecules on Ru, Rh, Ir and NiAl, derived from measurements (three are those of functionals that match molecular beams, one of them RPBE), the mean absolute error was 0.41 eV (46% of the mean size) in rev-vdW-DF2, 0.50 (55%) in r²SCAN+rVV10, 0.35 (39%) in optB88-vdW and 0.16 (18%) in RPBE. On average rev-vdW-DF2 put the 7 from the gas 0.56 eV (77%) too low, the 5 splittings on the surface 0.29 eV (31%) too low and the 3 recombinations 0.28 eV (22%) too high. In rev-vdW-DF2, 29 differences between them of over 0.2 eV (0.87 on average) were 58% off, and 86% had the right sign. So rev-vdW-DF2 missed our pass mark (0.2 eV and 25%, with differences under 50% off and 85% right in sign). RPBE met it. Trends between faces are barely tested. No measured case had a halogen, a precursor or a large ligand, or was on Mo or a silicide.", "A random 162 steps were searched again on PET-MAD alone, about three times as hard and from another seed. In rev-vdW-DF2 its top was over 0.1 eV lower (about 14% of a typical barrier) in 24, and that much higher in 11. Only 10 of the lower ones were converged saddles that lead to the products, and those were at most 0.5 eV lower.", "As a test of the program alone, VASP made r²SCAN+rVV10 single points on the same structures for 1099 steps of smaller fragments without spin. Its barriers differed from our DFT code's by a mean 0.004 eV (0.6% of their mean size), and by at most 0.03."], "outcome": "The top is a saddle that was converged on DFT's forces, with a negative curvature along its mode. DFT relaxations from its two sides gave the structures before and after it. Those could stop at 0.05 eV/Å, so either may be a shelf and no true minimum.", "top_above_the_reactants_eV": {"rev-vdW-DF2": 1.95, "r²SCAN+rVV10": 2.09, "optB88-vdW": 1.98, "RPBE": 2.54, "range": "0.59 eV, 28% of their mean size (0.14 eV without RPBE)"}, "top_above_the_free_molecule_eV": {"rev-vdW-DF2": 0.32, "r²SCAN+rVV10": 0.37, "optB88-vdW": 0.37, "RPBE": 1.31, "range": "0.99 eV, 167% of their mean size (0.05 eV without RPBE)", "signs": "agree"}, "reaction_energy_eV": {"rev-vdW-DF2": -0.18, "r²SCAN+rVV10": -0.29, "optB88-vdW": -0.19, "RPBE": 0.2, "range": "0.49 eV, 228% of their mean size (0.11 eV without RPBE)", "signs": "differ, but only by RPBE's"}, "rates": {"about": "By transition-state theory, at kT/h over the highest in free energy of the top and the two sides, with no tunnelling, diffusion or count of equivalent paths. Where two fragments meet, a constant is per site, and is to be multiplied by both coverages. The adsorbate's atoms vibrate harmonically on a rigid slab, with imaginary modes and those under 50 cm⁻¹ raised to that, which understates the entropy of what is loosely bound.", "°C": [200, 300, 400], "forward": {"rev-vdW-DF2_zero_point_change_to_the_top_eV": -0.05, "rev-vdW-DF2_prefactor_over_the_top_at_300_°C_per_s": "5.8e+11", "log10_rate_constant_per_s": {"rev-vdW-DF2": [-8.4, -4.9, -2.4], "r²SCAN+rVV10": [-9.9, -6.1, -3.5], "optB88-vdW": [-8.8, -5.2, -2.7], "RPBE": [-14.7, -10.1, -6.8], "range": [6.3, 5.2, 4.4], "range_without_RPBE": [1.5, 1.2, 1.1]}}, "backward": {"rev-vdW-DF2_zero_point_change_to_the_top_eV": -0.03, "rev-vdW-DF2_prefactor_over_the_top_at_300_°C_per_s": "1.1e+13", "log10_rate_constant_per_s": {"rev-vdW-DF2": [-9.3, -5.3, -2.6], "r²SCAN+rVV10": [-12.0, -7.6, -4.5], "optB88-vdW": [-9.8, -5.8, -2.9], "RPBE": [-11.6, -7.2, -4.2], "range": [2.7, 2.3, 1.9], "range_without_RPBE": [2.7, 2.3, 1.9]}}, "from_the_gas": {"about": "Of an ideal gas that is trapped at every collision, and then either leaves or takes this step, on 15 sites a nm².", "collisions_per_site_and_s_at_10_Pa": [15000.0, 14000.0, 13000.0], "log10_chance_per_collision": {"rev-vdW-DF2": [-7.5, -6.8, -6.3], "r²SCAN+rVV10": [-8.1, -7.3, -6.8], "optB88-vdW": [-8.1, -7.3, -6.8], "RPBE": [-18.1, -15.6, -13.8], "range": [10.6, 8.8, 7.5], "range_without_RPBE": [0.6, 0.5, 0.5]}}}, "in_rev-vdW-DF2": {"apart": {"CO*": "C to 1 Mo", "C*": "C to 2 Mo and 1 Si", "O*": "O to 2 Mo and 1 Si"}, "along_the_path": {"before": {"eV_against_the_top_on_the_structures_mesh": -0.23, "parting_C1–O2_Å": 1.41, "bonded": "C to 5 Mo and 1 Si; O to 2 Mo"}, "top": {"eV_against_the_top_on_the_structures_mesh": 0.0, "parting_C1–O2_Å": 1.76, "bonded": "C to 5 Mo and 1 Si; O to 2 Mo"}, "after": {"eV_against_the_top_on_the_structures_mesh": -1.87, "parting_C1–O2_Å": 3.05, "bonded": "C to 5 Mo and 1 Si; O to 2 Mo and 1 Si"}}, "at_the_top": {"bonds_to_the_slab_Å": {"C1–Si(s)": [1.81], "C1–Mo(s)": [2.14, 2.35, 2.35, 2.38, 2.38], "O2–Mo(s)": [2.02, 2.02]}, "own_bonds_Å": {"C1–O2": 1.76}, "bader_charge_e": -2.21, "bader_charges_e": {"C1": -1.32, "O2": -0.89}, "work_function_eV": {"clean": 4.92, "with_it": 4.87}, "d_band_centre_of_the_bonded_atoms_when_clean_eV": -0.41, "largest_move_of_a_slab_atom_Å": 1.06, "wavenumbers_cm-1": "407i 263 341 458 504 777", "structure_Å": "C1 0.00 0.00 -1.23; O2 0.78 -0.73 0.17; Mo(s) 0.40 -0.37 -3.29; Mo(s) -1.95 -1.12 -1.91; Mo(s) 0.97 2.03 -1.91; Si(s) -1.18 1.09 -0.40; Mo(s) 2.36 -0.23 -0.99; Mo(s) 0.41 -2.33 -0.99"}}, "notes": ["No barrier was sought between the gas and its adsorbed state."], "notes_on_the_results": {"doubts": ["The top moves an atom of the slab by 1.06 Å, so it doesn't simply lie on the face as that was cut."]}, "run_times": ["a search for a fragment's poses with the learned potential PET-MAD (56 atoms): 142 s on 16 vCPUs (AMD EPYC).", "a search for a step's saddles with the learned potential PET-MAD (56 atoms): 268 s on 16 vCPUs (Intel Xeon).", "rev-vdW-DF2 search for a saddle and its ends in our DFT code, with the learned potential PET-MAD choosing the steps, 2 runs (56 atoms): 273 to 386 s each on 16 vCPUs (AMD EPYC).", "rev-vdW-DF2 relaxation of a slab in our DFT code (54 atoms): 20 s on 16 vCPUs (AMD EPYC).", "rev-vdW-DF2 single point on a slab in our DFT code, with a search for lower electronic states, 3 runs (54 to 56 atoms): 14 to 482 s each on 16 vCPUs (AMD EPYC, Intel Xeon).", "r²SCAN+rVV10 single point on a slab in our DFT code, with a search for lower electronic states, 2 runs (54 to 56 atoms): 105 to 258 s each on 16 vCPUs (Intel Xeon).", "optB88-vdW single point on a slab in our DFT code, with a search for lower electronic states, 2 runs (54 to 56 atoms): 19 to 63 s each on 16 vCPUs (AMD EPYC, Intel Xeon).", "RPBE single point on a slab in our DFT code, with a search for lower electronic states, 2 runs (54 to 56 atoms): 16 to 39 s each on 16 vCPUs (AMD EPYC, Intel Xeon).", "searches for saddles and their ends with a learned potential, and not DFT (56 atoms): 21 s on one shared H100.", "rev-vdW-DF2 force constants of an adsorbate by finite differences in our DFT code (56 atoms): 122 s on 16 vCPUs (Intel Xeon)."]}